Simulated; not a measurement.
{"formula": "Au3Zn2Al", "space_group": "Cmmm", "property": "optical response and colour of a metal", "method": {"name": "r²SCAN", "program": "dft", "known_error": "In our tests on 21 metals, its reflectance near 633 nm missed the measured one by 4 percentage points in the median, but by 19 to 28 in copper, TiN and AuAl₂, and in an earlier test by 38 in VN."}, "notes": ["The spectrum is that of independent particles, without local fields or spin–orbit coupling. The free electrons' damping isn't calculated, but taken as 0.1 eV. The transitions between bands are smeared by 0.1 eV, and their lifetimes, which would smooth peaks and dips, are left out.", "A reflectance is a flat surface's at normal incidence, and the colour is that of its mirror reflection in daylight. They and ε are means over polarisations. The film is free-standing and has that mean ε, and the sunlight is AM1.5G. The sphere is far smaller than the wavelength, and a value for a range is a mean over photon energy.", "r²SCAN puts the filled d bands of Au too high, so any transitions from them begin too low, in a true metal by some tenths of an eV.", "The lowest plasmon is taken as the first energy at which ε₁ rises through zero with an ε₂ under 2, or under 5 if that zero is sharp. The strongest peak of energy loss can lie far higher. Over 8 eV ε₁ often grazes zero, so the plasmon can be many eV wide, and another zero could have counted. Its energy hasn't been tested against measurement."], "structure": {"cell": {"a": 4.467, "b": 13.419, "c": 3.15}, "sites": [["Au", "2a", 0, 0, 0], ["Au", "4i", 0, 0.3378, 0], ["Zn", "4j", 0, 0.1707, 0.5], ["Al", "2c", 0.5, 0, 0.5]], "relaxed_in": "r²SCAN", "starting_structure": "a calculated one from the Alexandria database"}, "values": {"unscreened_plasma_energy_of_free_electrons_eV": 8.53, "least_unscreened_plasma_energy_over_polarisations_eV": 8.38, "polarisation_of_plasmon_and_onset": "none, as they are those of the mean ε", "lowest_plasmon_eV": 15.31, "interband_onset_eV": null, "reflectance_percent": {"450 nm": 72, "550 nm": 73, "633 nm": 72, "650 nm": 73}, "permittivity_at_633_nm": {"ε1": -18, "ε2": 24}, "interband_ε2": {"0.5 eV": 34, "0.75 eV": 26, "1 eV": 18, "1.25 eV": 15, "1.5 eV": 24, "2 eV": 22, "3 eV": 9.0, "5 eV": 3.0}, "plasmonic_quality_−ε1/ε2_at_633_nm": 0.75, "colour_CIELAB": {"L*": 88, "a*": -1, "b*": 0, "C*": 1}, "sunlight_absorbed_by_an_opaque_piece_percent": 22, "daylight_through_a_10_nm_film_percent": 17, "width_of_hyperbolic_range_eV": 0.0, "absorption_of_a_small_sphere_in_water_um2_per_um3": {"400 to 700 nm": 10, "700 to 1350 nm": 3.1}, "mean_interband_ε2_from_800_to_2500_nm": 22}, "ground_state": {"method": "r²SCAN", "program": "dft", "energy_above_hull_meV_per_atom": 39, "magnetic_order": "none"}, "notes_on_the_results": {"notes": ["The free electrons' plasma energy is 8.53 eV (8.8 along a, 8.5 along b and 8.4 along c). The mean ε₁ first rises through zero at 5.93 eV, but with an ε₂ of 3.4 that is too damped to count as a plasmon. With such a loss a zero counts only if its width is under a fifth of its energy, and this one's width is more than that energy. The lowest zero that is sharp, or has little loss, is the plasmon at 15.31 eV.", "Up to 8 eV, the mean ε₂ of the transitions between bands has a local peak of 27 at 1.7 eV. It is already over 1 at 0.3 eV, the lowest energy that is looked at, so no onset is given. A clear window, in which it stays under 1 just above the plasmon, is looked for only where the plasmon lies under 5 eV.", "Between 0.5 and 5 eV, a small sphere of it in water absorbs with its most prominent peak at 4.46 eV, where its cross-section for each volume is 164 μm² per μm³ and ε is −3.1 + 2.8i for the polarisation that absorbs most. The sphere's plasmon needs ε₁ near −3.5 and a small ε₂."]}, "run_times": {"this_property": ["r²SCAN single point with independent-particle optics (6 atoms, 640 k-points, 160-point k-mesh for the optics, 73 bands, k·p interpolation between the k-points): 34 s on 4 vCPUs (AMD EPYC)."]}}